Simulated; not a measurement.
{"formula": "C8H8Br2CdN2S2", "space_group": "P-1", "property": "band gap under pressure", "method": {"name": "r²SCAN+rVV10, from cells of slightly less and more volume with the shape and atoms relaxed, at 0 K", "program": "dft", "known_error": "In our tests of r²SCAN on nine mostly stiff crystals without moments, the gap's dE/d ln V was on average 1.0 eV from the measured one and its dE/dP 7 meV per GPa, though a soft crystal's error per GPa can be many times that."}, "notes": ["Its molecules, chains or layers are only weakly bound to one another, so the modulus, and any slope per GPa, is rough.", "The remaining notes are on the crystal's structure and ground state.", "The gap in r²SCAN+rVV10 is typically 20 to 30% too narrow, by our tests."], "caution": "Some of these results are doubtful; see the notes after them.", "values": {"gap_slope_with_pressure_meV_per_GPa": -92.8, "gap_slope_with_log_volume_eV": 1.2, "least_direct_gap_slope_with_log_volume_eV": 0.98, "hydrostatic_bulk_modulus_GPa": 12.9}, "structure": {"cell": {"a": 7.046, "b": 9.558, "c": 10.312, "alpha": 112.46, "beta": 105.51, "gamma": 93.35}, "sites": [["N", "2i", 0.2266, 0.3123, 0.2114], ["N", "2i", 0.2548, 0.1426, 0.9282], ["H", "2i", 0.0586, 0.5549, 0.3865], ["H", "2i", 0.2494, -0.0142, 0.5747], ["H", "2i", 0.2409, 0.5634, 0.5484], ["H", "2i", 0.2421, 0.8329, 1.0066], ["H", "2i", 0.2772, -0.0079, 0.2687], ["H", "2i", 0.1403, 0.149, 0.6523], ["H", "2i", 0.3132, 0.6172, 0.4187], ["H", "2i", 0.4021, 0.1664, 0.7047], ["Cd", "2i", 0.25, 0.409, 0.0267], ["C", "2i", 0.2102, 0.5375, 0.4315], ["C", "2i", 0.2304, 0.3766, 0.3499], ["C", "2i", 0.2447, 0.1598, 0.1687], ["C", "2i", 0.2627, 0.1069, 0.2767], ["C", "2i", 0.2487, 0.0704, 0.02], ["C", "2i", 0.2486, 0.9155, 0.9589], ["C", "2i", 0.2579, 0.0456, 0.7981], ["C", "2i", 0.2627, 0.0878, 0.6747], ["S", "2i", 0.2583, 0.2517, 0.4351], ["S", "2i", 0.256, 0.8605, 0.7834], ["Br", "2i", 0.1496, 0.6866, 0.1643], ["Br", "2i", 0.3445, 0.5103, 0.825]], "relaxed_in": "r²SCAN+rVV10", "starting_structure": "a measured one from the Crystallography Open Database"}, "ground_state": {"method": "r²SCAN+rVV10", "program": "dft", "energy_above_hull_meV_per_atom": 222, "band_gap_eV": 3.05, "magnetic_order": "none"}, "notes_on_the_results": {"notes": ["With 2% less and more volume (steps of 0.02 in ln V), and the shape and atoms relaxed, the pressure changes by +0.28 and −0.24 GPa, which is a bulk modulus of 12.9 GPa. Each 1% of volume changes a by 0.39%, b by 0.15% and c by 0.27%, and the angles too.", "The r²SCAN+rVV10 gap changes by −23 meV when squeezed and by +25 meV when stretched, so dE/d ln V is 1.20 eV and dE/dP is −92.8 meV per GPa.", "The least direct gap changes by −19 meV when squeezed and by +20 meV when stretched, so its dE/d ln V is 0.98 eV and its dE/dP is −76.3 meV per GPa.", "A slope of under 1 eV in the volume is within the method's error, so even its sign is unsure."]}, "run_times": {"this_property": ["r²SCAN+rVV10 relaxation in a fixed cell, 11 runs (46 atoms, 80 k-points): from 28 s (1 step) to 1.9 min (10 steps) on 16 vCPUs (AMD EPYC), summing to 13 min.", "r²SCAN+rVV10 single point with band energies, 3 runs (46 atoms, 16 k-points): from 24 s (bands at 81 k-points) to 24 s (bands at 67 k-points) on 16 vCPUs (AMD EPYC), summing to 72 s.", "Together these used 3.9 vCPU-hours."]}}